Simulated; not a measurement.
{"formula": "K4BrCl3", "space_group": "Cmmm", "property": "electric field gradients and quadrupole couplings", "method": {"name": "r²SCAN+rVV10", "program": "dft", "known_error": "In our tests on 74 crystals, 83 quadrupole couplings of various elements lay typically 10% from the measured ones, and within 25% four times in five, though small ones can be far off."}, "notes": ["The gradients are for atoms at rest. Vzz is the tensor's principal value of largest size. A coupling is the size of eQVzz/h, for the isotope's tabulated quadrupole moment Q (Stone, IAEA, INDC(NDS)-0833, 2021). A site's number counts its element's sites in the structure's order.", "The remaining notes are on the crystal's structure and ground state.", "The gap of a halide in r²SCAN+rVV10 is typically 25 to 35% too narrow, by our tests."], "caution": "Some of these results are doubtful; see the notes after them.", "values": {"sites": {"K1": {"Vzz_1e21_V_per_m2": 0.183, "asymmetry": 0.2, "isotope": "39K", "quadrupole_coupling_size_MHz": 0.267, "highest_NQR_line_MHz": 0.134}, "K2": {"Vzz_1e21_V_per_m2": -0.188, "asymmetry": 0.07, "isotope": "39K", "quadrupole_coupling_size_MHz": 0.274, "highest_NQR_line_MHz": 0.137}, "Br": {"Vzz_1e21_V_per_m2": -0.63, "asymmetry": 0.96, "isotope": "79Br", "quadrupole_coupling_size_MHz": 4.72, "highest_NQR_line_MHz": 2.7}, "Cl1": {"Vzz_1e21_V_per_m2": -0.26, "asymmetry": 0.94, "Vzz_axis": "along a", "isotope": "35Cl", "quadrupole_coupling_size_MHz": 0.518, "highest_NQR_line_MHz": 0.295}, "Cl2": {"Vzz_1e21_V_per_m2": 0.39, "asymmetry": 0.98, "isotope": "35Cl", "quadrupole_coupling_size_MHz": 0.766, "highest_NQR_line_MHz": 0.44}}}, "structure": {"cell": {"a": 8.931, "b": 12.627, "c": 4.464}, "sites": [["K", "4g", 0.2417, 0, 0], ["K", "4j", 0, 0.2459, 0.5], ["Br", "2c", 0.5, 0, 0.5], ["Cl", "2d", 0, 0, 0.5], ["Cl", "4e", 0.25, 0.25, 0]], "relaxed_in": "r²SCAN+rVV10", "starting_structure": "a calculated one from the Alexandria database"}, "ground_state": {"method": "r²SCAN+rVV10", "program": "dft", "energy_above_hull_meV_per_atom": 4, "magnetic_order": "none"}, "notes_on_the_results": {"notes": ["By Löwdin's projections, Cl1's p orbital along the axis of Vzz holds 1.94 electrons, and the two across it 1.94 each on average; Cl2's p orbital along the axis of Vzz holds 1.93 electrons, and the two across it 1.94 each on average. These counts move charge from anions to cations, so they compare only between sites with like neighbours, and to about 0.03 electron. In our tests an imbalance of under 0.2 electron followed the gradient poorly.", "Where the asymmetry is near 1, Vzz's sign and axis say little."]}, "run_times": {"this_property": ["r²SCAN+rVV10 single point with electric field gradients (8 atoms, 144 k-points): 13 s on 4 vCPUs (Intel Xeon).", "r²SCAN+rVV10 single point (8 atoms, 144 k-points): 14 s on 4 vCPUs (Intel Xeon).", "Together these used 1.8 vCPU-minutes."]}}